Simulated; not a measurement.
{"formula": "P2TeO7", "space_group": "P-1", "property": "electronic permittivity and Born charges", "method": {"name": "HSE06 perturbation theory, with the ions held, on the structure from r²SCAN", "program": "dft", "known_error": "In our tests of HSE06 on 19 crystals without moments, the electronic permittivity was typically 2% from the measured one, and at worst 35% too low."}, "notes": ["The indices and the reflectance, at normal incidence, hold well below the gap and above the vibrations, and the polarisability is by Clausius and Mossotti's relation. A single permittivity is a mean over directions, and the single index and the reflectance follow from the mean electronic permittivity. The principal indices are listed lowest first, and the birefringence is their spread.", "Tensors have x along a and y in the plane of a and b, and a Born tensor is that of the atom at its site's listed position, with a row for each direction of the field. An element's sites are numbered in the structure's order.", "The structure's stability wasn't tested in HSE06.", "The values leave out spin–orbit coupling.", "The remaining notes are on the crystal's structure and ground state.", "The gap in r²SCAN is typically 20 to 30% too narrow, by our tests.", "With spin–orbit coupling a gap in r²SCAN is usually too narrow, so it needn't be nearer the real one than the gap without."], "caution": "The crystal's structure or ground state is in some doubt; see the notes after the results.", "values": {"electronic_permittivity": 3.03, "refractive_index": 1.74, "principal_refractive_indices": [1.644, 1.774, 1.801], "birefringence": 0.157, "reflectance_below_the_gap": 0.073, "electronic_polarisability_Å3_per_formula_unit": 13.1, "electronic_permittivity_tensor": [[3.14, -0.06, -0.04], [-0.06, 3.04, -0.26], [-0.04, -0.26, 2.91]], "born_charges_e": [{"site": "P1", "mean": 4.12, "tensor": [[4.03, -0.43, 0.94], [0.57, 4.32, -0.37], [-0.97, 0.59, 4.02]]}, {"site": "P2", "mean": 4.2, "tensor": [[4.48, -0.18, 0.96], [-0.33, 4.59, 0.47], [-0.71, -0.67, 3.53]]}, {"site": "Te", "mean": 5.34, "tensor": [[6.07, -0.16, -0.79], [-0.44, 5.23, -1.34], [0.41, -1.34, 4.73]]}, {"site": "O1", "mean": -1.76, "tensor": [[-1.18, 0, -0.1], [-0.03, -1.61, 0.51], [0.13, 0.81, -2.47]]}, {"site": "O2", "mean": -1.96, "tensor": [[-2.57, -1.01, 0.46], [-1.21, -1.9, 0.72], [0.69, 0.48, -1.41]]}, {"site": "O3", "mean": -2.07, "tensor": [[-2.83, 1.8, -0.41], [1.45, -2.26, 0.3], [-0.34, 0.46, -1.12]]}, {"site": "O4", "mean": -1.98, "tensor": [[-1.15, 0.34, 0.09], [0.31, -3.16, -1.12], [0.45, -0.81, -1.62]]}, {"site": "O5", "mean": -1.82, "tensor": [[-1.22, 0.03, 0.09], [-0.08, -0.96, 0.06], [0.41, -0.48, -3.28]]}, {"site": "O6", "mean": -2.02, "tensor": [[-2.7, 1.31, -1.06], [1.28, -1.96, 0.79], [-0.53, 0.4, -1.41]]}, {"site": "O7", "mean": -2.06, "tensor": [[-2.92, -1.7, -0.18], [-1.52, -2.29, -0.02], [0.47, 0.55, -0.96]]}]}, "structure": {"cell": {"a": 4.981, "b": 6.706, "c": 8.3, "alpha": 79.11, "beta": 90.04, "gamma": 94.66}, "sites": [["P", "2i", 0.2577, 0.1721, 0.1196], ["P", "2i", 0.1944, 0.4915, 0.2999], ["Te", "2i", 0.2673, 0.1612, 0.7282], ["O", "2i", 0.0906, 0.3243, 0.4332], ["O", "2i", 0.04, 0.8917, 0.8764], ["O", "2i", -0.0105, 0.6368, 0.2163], ["O", "2i", 0.2996, 0.3997, 0.147], ["O", "2i", 0.3922, 0.1876, 0.9486], ["O", "2i", 0.412, 1.038, 0.2496], ["O", "2i", 0.4466, 0.6158, 0.3477]], "relaxed_in": "r²SCAN", "starting_structure": "a guess, made by putting other elements into another crystal's structure, and relaxing or resizing it with learned potentials"}, "ground_state": {"method": "r²SCAN", "program": "dft", "energy_above_hull_meV_per_atom": 0, "magnetic_order": "none"}, "notes_on_the_results": {"notes": ["Light that passes straight through the layers has indices of 1.729 and 1.780, which differ by 0.050.", "The remaining notes are on the crystal's structure and ground state.", "The crystal's relaxation moved far from the starting structure."]}, "run_times": {"this_property": ["HSE06 single point (20 atoms, 12 k-points): 7 s on 16 vCPUs (AMD EPYC).", "HSE06 DFPT permittivity and Born charges with their ground state (20 atoms, 12 k-points, further k-points of its own for the field's response): 69 s on 16 vCPUs (AMD EPYC).", "Together these used 20 vCPU-minutes."]}}